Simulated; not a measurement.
{"formula": "Rb3Re2OBr10", "space_group": "I4/mmm", "property": "a calculation that gave no result", "of": {"calculation": "magnetocrystalline anisotropy", "settings": {"functional": "r2SCAN", "self-consistent": false}}, "method": {"name": "magnetocrystalline anisotropy, for the crystal as relaxed in r²SCAN+rVV10", "program": "dft"}, "notes": ["The remaining notes are on the crystal's structure and ground state.", "Without a U, the gap in r²SCAN+rVV10 of a compound with moments on an open d shell can be several times too narrow.", "The magnetic orders were compared without spin–orbit coupling, which is strong on Re, and can change which is lowest.", "r²SCAN+rVV10 can choose the wrong magnetic order, or give one to a crystal that really has none."], "caution": "The crystal's structure or ground state is in some doubt; see the notes after the results.", "structure": {"cell": {"a": 7.527, "c": 17.699}, "sites": [["Rb", "2a", 0, 0, 0], ["Rb", "4d", 0, 0.5, 0.25], ["Re", "4e", 0, 0, 0.3959], ["O", "2b", 0, 0, 0.5], ["Br", "4e", 0, 0, 0.2519], ["Br", "16m", 0.2355, 0.2355, 0.3893]], "relaxed_in": "r²SCAN+rVV10", "starting_structure": "a calculated one, made by putting other elements into a structure from the Materials Project or the Crystallography Open Database and relaxing it with the learned potential PET-OMat"}, "ground_state": {"method": "r²SCAN+rVV10", "program": "dft", "energy_above_hull_meV_per_atom": 58, "magnetic_order": "antiferromagnetic", "kind_of_order_is_decided_in_this_method": false}, "notes_on_the_results": {"notes": ["The anisotropy is not settled, since r²SCAN loses the gap that the crystal has in its ground state; and since the spins' response to spin–orbit coupling could not be solved in second variation. The finest k-mesh has 75 points, with a smearing of 0.1 eV.", "The remaining notes are on the crystal's structure and ground state.", "The magnetic order is undecided, since the lowest states are too close to rank with confidence.", "A distortion to a lower symmetry shifts atoms by up to 0.03 Å, which is averaged out in the structure that is given.", "The ground state's band edges weren't searched for again with spin–orbit coupling, so its gap with that may be too wide."]}, "run_times": {"this_calculation": ["r²SCAN single point with force-theorem magnetic anisotropy, stopped by an error (32 atoms, 18 k-points, spin-polarised): 16 min on 16 vCPUs (Intel Xeon).", "r²SCAN single point, 2 runs (32 atoms, spin-polarised): 3.4 min (18 k-points) and 6.1 min (75 k-points) on 16 vCPUs (Intel Xeon).", "pymatgen, Ewald sums of magnetic dipoles: 1 s on 4 vCPUs (AMD EPYC).", "Together these used 6.8 vCPU-hours."]}}